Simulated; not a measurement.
{"fragment": "N2H4", "formula": "H4N2", "covered_by": "NH*, 14 in the cell, or 12.5 a nm²", "face": "Mo(110)", "about": "Part of a network of reactions for the thermal atomic layer deposition of Mo on itself. The slab was cut from the crystal at rev-vdW-DF2's lattice (a = 3.149 Å), and is 6.7 Å thick, with its lowest 50% of atoms held. In rev-vdW-DF2's tests of this slab with Cl, CO and an adatom, a finer k-mesh than the energies' moved an energy of adsorption by up to 0.03 eV (1.5%), a wider cell (where the site was the same) by 0.02 eV (0.8%), and more held layers by 0.02 eV (0.9%), where the percentages are of those energies' mean size. ", "method": "Plane-wave PAW DFT in our DFT code. rev-vdW-DF2 made the structures and vibrations, from starts that learned potentials proposed, and r²SCAN+rVV10, optB88-vdW and RPBE are single points on those structures. optB88-vdW is close kin to rev-vdW-DF2, so their agreement shows little. RPBE has no dispersion, so it binds large fragments too weakly, to the slab and to each other. A star marks what is adsorbed. Energies are electronic, with no zero-point energy unless they say so. PET-MAD ran with D3 dispersion. The slab is Mo64, with its lowest 32 atoms held, in a cell of 1.12 nm² by 25 Å, with a dipole correction. Its k-mesh is 2×2 shifted for structures and 3×3 for energies, which are extrapolated from a Gaussian smearing of 0.2 eV. Each energy had a search for lower electronic states. rev-vdW-DF2's also tested for a magnet, and the other methods have spin only where it found one. In a bond or a structure the slab's atoms are marked (s) and the layer's (l), and z is from the slab's highest atom under the layer alone. Atoms count as bonded within 1.22 times the sum of their covalent radii plus 0.1 Å, and hollows of different stacking aren't told apart. Wavenumbers are with the slab held still, so by the reduced mass the stretch of a bond to one of its atoms is too low, by up to about half where that atom is much the lighter. The layer is held still too, so the stretch of a heavy atom's bond to one of its light atoms can be several times too low. The layer's copies are spectators, and whatever the equation names is added to them. Every structure has that same count, which stay whole on the slab but are arranged anew, and its energy is taken against the layer alone, as its own search arranged it, which needn't be the lowest way. What is added can squeeze the spectators into the rest of a small cell, which can cost more than on a wide face at this coverage. Only a metal atom that is added, bare or in a complex, may bond to spectators, and not if one of its ligands is their like. Any other bond to one counts as another species, and so as another step. Whether such a layer would form, or last at a process's temperature, isn't tested here.", "the_layer_alone_in_rev-vdW-DF2": {"copies_by_their_bonds": {"N to 3 Mo": 10, "N to 4 Mo": 4}}, "known_errors": ["Against 9 binding energies of H, O and small molecules on Ru, Rh and Ir, derived from measurements, the mean absolute error was 0.33 eV (29% of the mean size) in rev-vdW-DF2, 0.49 (43%) in r²SCAN+rVV10, 0.33 (29%) in optB88-vdW and 0.29 (25%) in RPBE. In rev-vdW-DF2, all of them were too strong. RPBE's error is mostly that of NH₃ and two alkanes, which it binds too weakly or not at all. In rev-vdW-DF2, 7 differences between them of over 0.2 eV (0.61 on average) were 25% off, and 100% had the right sign. So rev-vdW-DF2 missed our pass mark (0.2 eV and 25%, with differences under 50% off and 85% right in sign). Trends between faces are barely tested. No measured case had a halogen, a precursor or a large ligand, or was on Mo or a compound.", "That check is of clean faces. Among spectators only two values were checked, water's binding among O on Ru and CO's barrier to burning among O on Rh (with 0.44 of a layer, against the measured 0.5), and the mean absolute error was 0.18 eV (20% of the mean size) in rev-vdW-DF2, 0.33 (37%) in r²SCAN+rVV10, 0.18 (21%) in optB88-vdW and 0.27 (30%) in RPBE. These are too few for a pass.", "A lower arrangement may exist. A fragment that is no step's reactant has seldom had such a start.", "Of 161 random states and tops on covered faces, a search twice as long from another seed found one lower by over 0.1 eV for 29 (18%), by 1.12 eV at most, and only a higher one for 25. It found one for 1 of the 2 that had none.", "In 14 random cases with no spin in the narrower cells, VASP's r²SCAN+rVV10 gave the saddles' heights over their two ends within 0.008 eV of this program's on average (1.0% of their mean size), and 0.04 eV at worst."], "search": "The learned potential PET-MAD relaxed 72 starts, and then 32 changes to the lowest. Some were set aside, as it bonded to a spectator (2 starts); two spectators came within bonding distance (1 start). Another learned potential relaxed the lowest again. DFT relaxed 5 of the proposed structures.", "reaction": "N2H4(g) → N2H4*", "its_energy_eV": {"covered": {"rev-vdW-DF2": -0.73, "r²SCAN+rVV10": -0.88, "optB88-vdW": -0.77, "RPBE": 0.17, "range": "1.05 eV, 165% of their mean size (0.15 eV without RPBE)", "signs": "differ, but only by RPBE's"}, "clean": {"rev-vdW-DF2": -1.73, "r²SCAN+rVV10": -1.88, "optB88-vdW": -1.71, "RPBE": -0.91}}, "rise_from_the_clean_face_eV": {"rev-vdW-DF2": 1.0, "r²SCAN+rVV10": 1.0, "optB88-vdW": 0.94, "RPBE": 1.08, "range": "0.14 eV, 14% of their mean size (0.06 eV without RPBE)", "signs": "agree"}, "in_rev-vdW-DF2": {"bonded": "N to 1 Mo", "bonded_on_the_clean_face": "N to 1 Mo (×2)", "bonds_to_the_slab_Å": {"N1–Mo(s)": [2.34]}, "own_bonds_Å": {"N1–H2": 1.03, "N1–H3": 1.03, "N1–N4": 1.47, "N4–H5": 1.03, "N4–H6": 1.03}, "bader_charge_e": 0.02, "bader_charges_e": {"N1": -0.7, "H2": 0.34, "H3": 0.37, "N4": -0.67, "H5": 0.35, "H6": 0.33}, "work_function_eV": {"the_layer_alone": 2.8, "with_it": 2.86}, "wavenumbers_cm-1": "104 125 168 188 224 337 503 896 1081 1100 1214 1417 1547 1602 3247 3289 3311 3359", "to_the_nearest_spectators_Å": ["H2–H(l) 1.98", "H3–N(l) 2.40", "H5–N(l) 2.48"], "structure_Å": "N1 0.00 0.00 2.15; H2 0.52 0.68 2.72; H3 -0.98 0.31 2.19; N4 0.05 -1.26 2.91; H5 -0.60 -1.87 2.38; H6 0.96 -1.67 2.65; Mo(s) 0.67 0.20 -0.08; H(l) 1.70 2.01 1.83; N(l) -2.50 -1.12 1.00; N(l) -1.63 -3.68 1.03"}, "run_times": ["a search for a fragment's layers with the learned potential PET-MAD (100 atoms): 1,037 s on 16 vCPUs (AMD EPYC).", "anneals by molecular dynamics, and relaxations with a learned potential, and not DFT (92 atoms): 89 s on one shared H100.", "relaxations with a learned potential, and not DFT, 2 runs (92 to 98 atoms): 1 s each on one shared H100.", "rev-vdW-DF2 relaxation of a slab in our DFT code, 10 runs (92 to 98 atoms): 44 to 431 s each on 16 vCPUs (AMD EPYC, Intel Xeon).", "rev-vdW-DF2 single point on a slab in our DFT code, with a search for lower electronic states, 4 runs (92 to 98 atoms): 22 to 1,156 s each on 16 vCPUs (AMD EPYC, Intel Xeon).", "a search for a fragment's poses with the learned potential PET-MAD (70 atoms): 176 s on 16 vCPUs (AMD EPYC).", "a search for a fragment's poses among spectators with the learned potential PET-MAD (98 atoms): 478 s on 16 vCPUs (Intel Xeon).", "r²SCAN+rVV10 single point on a slab in our DFT code, with a search for lower electronic states, 2 runs (92 to 98 atoms): 135 to 173 s each on 16 vCPUs (AMD EPYC).", "optB88-vdW single point on a slab in our DFT code, with a search for lower electronic states, 2 runs (92 to 98 atoms): 55 to 195 s each on 16 vCPUs (AMD EPYC, Intel Xeon).", "RPBE single point on a slab in our DFT code, with a search for lower electronic states, 2 runs (92 to 98 atoms): 43 to 82 s each on 16 vCPUs (AMD EPYC).", "rev-vdW-DF2 force constants of an adsorbate by finite differences in our DFT code (98 atoms): 1,804 s on 16 vCPUs (Intel Xeon)."]}